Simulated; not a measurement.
{"formula": "Hf3ZrS8", "space_group": "R-3m", "property": "point defect", "of": {"defect": "Zr on Hf's site"}, "method": {"name": "DD-RSH-CAM supercell at one k-point, with the atoms held where r²SCAN+rVV10 left them after a search in PBEsol, and corrected for its size", "program": "VASP 6.6.1, with our DFT code for the band gap and the permittivities, and pydefect 0.10.1 for the correction"}, "notes": ["Charges from +2 to −2 were calculated, in a supercell of 48 atoms whose images lie 10.3 Å apart. There, at one mean-value k-point, away from Γ, VASP relaxed 15 defect structures with PBEsol, and then, with r²SCAN+rVV10, the best at each charge that the defect held. A relaxation stops, often at its first step in the second functional, once it is predicted to gain under 4 meV more in the first or 8 meV in the second, and that gain is counted. One that runs out of steps may have up to 50 meV left. The size correction (after Kumagai and Oba) uses a static permittivity of 5 to 38 by axis.", "Where Zr has a partly filled d or f shell, its levels are less sure, since its structures and spins come from semilocal functionals, and a hybrid too can misplace such a shell.", "An electron that might trap itself beside it wasn't sought. Only the nearest neighbours are listed, so longer bonds may be left out.", "The remaining notes are on the crystal's structure and ground state.", "The gap in r²SCAN+rVV10 is typically 20 to 30% too narrow, by our tests."], "structure": {"cell": {"a": 7.289, "c": 18.011}, "sites": [["Hf", "9d", 0.5, 0, 0.5], ["Zr", "3b", 0, 0, 0.5], ["S", "6c", 0, 0, 0.2463], ["S", "18h", 0.1653, 0.8347, 0.0868]], "relaxed_in": "r²SCAN+rVV10", "starting_structure": "a calculated one from the Alexandria database"}, "values": {"host_band_gap_eV": 1.95, "stable_charges": [0], "transition_levels": []}, "ground_state": {"method": "r²SCAN+rVV10", "program": "our DFT code", "energy_above_hull_meV_per_atom": 8, "magnetic_order": "none"}, "notes_on_the_results": {"notes": ["VASP then ran DD-RSH-CAM on one of the defect's structures and on the perfect cell, with the atoms held. Those are the states that were stable in r²SCAN or might become so, with any other spin that lay lowest in PBEsol but that neither of the two could hold, and the hybrid hasn't tested any other charge. The valence-band top is the perfect cell's highest level, moved by r²SCAN's step from its k-point to the true top, and the gap of 1.9 eV is DD-RSH-CAM's by our DFT code. These values leave out spin–orbit coupling, which hardly changes the ground state's gap. DD-RSH-CAM's share of exact exchange falls from 100% at short range to 14% at long range, which is the inverse of the crystal's electronic permittivity, and is half way between at 0.4 Å. Where a band edge is made of d levels whose shell isn't full, DD-RSH-CAM's gap can be far too wide: by 1 to 3 eV in the monoxides from MnO to NiO (Liu et al., 2020, J. Phys.: Condens. Matter 32, 015502). In our tests it is 0.7 eV too wide in TiO₂, whose shell is empty, and in LiCoO₂, whose cobalt has no moment, it is 6.5 eV where HSE06 gives 4.2.", "The defect is neutral at every Fermi level, with no level found in the gap. No positive state was found to be stable in the gap. No negative state was found to be stable in the gap.", "Counting from the valence-band top, the study from r²SCAN+rVV10's energies, in HSE06's gap of 1.7 eV, has no level in the gap.", "At a charge of 0, it has 6 S at 2.56 Å, where Hf had 6 S at 2.54 Å."], "on_the_method": {"known_error": "This sort of defect wasn't checked systematically, but donors' levels deeper than 0.1 eV were 0.4 eV from measured ones on average, and anion vacancies' 0.2 eV."}}, "run_times": {"this_property": ["Our DFT code, r²SCAN DFPT permittivity and Born charges with their ground state (12 atoms, 108 k-points, 6×6×6 k-mesh for the density and further k-points of its own for the field's response): 35 s on 16 vCPUs (AMD EPYC).", "Our DFT code, RPA@r²SCAN dielectric matrix at one q-point with its ground state (12 atoms, 4 k-points, 1,152 empty bands, 150 eV screening cutoff): 15 s on 16 vCPUs (AMD EPYC).", "Our DFT code, DD-RSH-CAM single point (12 atoms, 4×4×4 k-mesh): 58 s on 16 vCPUs (AMD EPYC).", "Our DFT code, DD-RSH-CAM's screened stand-in single point with band energies (12 atoms, 4×4×4 k-mesh, bands at 1 k-point): 2.1 min on 16 vCPUs (Intel Xeon).", "Our DFT code, r²SCAN single point, 2 runs (12 atoms): 9 s (50 k-points) and 12 s (5×5×5 k-mesh) on 4 vCPUs (AMD EPYC).", "Our DFT code, r²SCAN single point with band energies, 2 runs (12 atoms, 50 k-points): 11 s (bands at 11 k-points) and 16 s (bands at 33 k-points) on 4 vCPUs (AMD EPYC).", "Our DFT code, HSE06 single point with band energies (12 atoms, 4×4×4 k-mesh, bands at 1 k-point): 67 s on 16 vCPUs (AMD EPYC).", "Our DFT code, r²SCAN single point with band energies (12 atoms, 4×4×4 k-mesh, bands at 4 k-points): 7 s on 4 vCPUs (AMD EPYC).", "Our DFT code, r²SCAN DFPT Γ-point phonons, permittivity and Born charges with their ground state (12 atoms, 108 k-points, 6×6×6 k-mesh for the density and further k-points of its own for the field's response): 78 s on 16 vCPUs (AMD EPYC).", "pydefect, finite-size charge corrections, 15 runs: 2 to 4 s each on 4 vCPUs (AMD EPYC), summing to 41 s.", "Its runs, timed or not, include those on the perfect crystal, and the semilocal search for the defect's structures."]}}